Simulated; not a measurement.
{"material": "amorphous Sc₀.₉Ta₀.₁O₁.₆ on InGaAs₂", "family": "amorphous insulators on silicon, germanium and other cubic channels", "design": {"channel": "InGaAs2", "host": "Sc", "guest": "Ta", "share": 0.1, "nitrogen": 0}, "what": "one cell of amorphous Sc₀.₉Ta₀.₁O₁.₆", "formula": "Sc36Ta4O64", "method": "Quenched from the melt with the learned potential PET-MAD, which also gave the vibrations, and relaxed with its cell in r²SCAN (our DFT code). The gap with vibrations is from one snapshot, so its difference from the gap at rest is noisy. A gap is at Γ. It passes over one filled level for every 20 anions, and up to as many empty ones that are spread over fewer than ten atoms. Our DFT code is version 0.2.0, and VASP is version 6.6.1, in our patched build r10. PET-MAD gives forces in two ways, as the gradient of its energy and by a quicker direct prediction, which needn't agree with it. This cell was quenched with the gradient, and the glasses in the method's own check against measurements with the direct forces. The optical permittivity is from r²SCAN in VASP.", "check_against_measurements": {"summary": "This method failed its check, against internal photoemission from one group on 12 channels and photoemission from seven groups on silicon. Between channels, a change in the insulator's conduction edge over the channel's valence edge was 0.68 eV off (root mean square), where 0.5 was allowed and predicting no change gives 0.70. A change of insulator was 0.69 eV off for electrons, against 0.64, and 0.87 for holes, against 0.92. Without silica, both were about twice as far off as predicting no change. Against internal photoemission, the conduction edges of insulators other than silica lay 0.5 eV too low on silicon, on average, and 0.5 eV too high on germanium. Barriers for holes were 0.7 eV too high on average, and Al₂O₃'s and HfO₂'s on silicon 0.9 to 2.3 eV too high. Nine of the alloy channels weren't compared, SiGe among them. The channel's gap, which the barrier for electrons subtracts, is unchecked, as are the density, the permittivity and the bonds.", "properties": {}}, "caveats": ["By our own rule, a cell is partly crystallised if its cations' strongest Bragg peak is over half a perfect crystal's. Glassy ones have 0.15 to 0.4 of it, and some lie between.", "The hybrid's gaps of these glasses can miss those of real films by about 2 eV either way. Silica's is 9.9 eV against a measured 8.9 (Afanas'ev and Stesmans, 2000)."], "quench_ps": 13.8, "partly_crystallised": false, "density_g_cm3": 4.395, "optical_permittivity_zz": 4.352, "gap_ev": {"r2scan": 4.08, "hse06": 5.218, "dielectric_dependent_pbe0": 5.797, "dielectric_dependent_pbe0_with_vibrations": 5.899}, "cations": {"Sc": {"anions_around": 5.944, "median_bond_angstrom": 2.114}, "Ta": {"anions_around": 6.25, "median_bond_angstrom": 2.019}}, "largest_force_left_ev_angstrom": 0.053, "structure_from_learned_potential": {"lattice_angstrom": [[10.912, 0.0, 0.0], [0.0, 10.912, 0.0], [0.0, 0.0, 10.912]], "sites_fractional": [["O", 0.4024, 0.1077, 0.8715], ["O", 0.9073, 0.4605, 0.4638], ["Sc", 0.593, 0.7364, 0.843], ["O", 0.8718, 0.1131, 0.8294], ["Sc", 0.7534, 0.3281, 0.4194], ["Sc", 0.1531, 0.3572, 0.0653], ["O", 0.0559, 0.5063, 0.2192], ["O", 0.6849, 0.6443, 0.9952], ["Sc", 0.4894, 0.9624, 0.7728], ["O", 0.2873, 0.7002, 0.1797], ["O", 0.856, 0.9355, 0.6314], ["Ta", 0.1, 0.918, 0.0285], ["Sc", 0.5278, 0.1382, 0.484], ["O", 0.2282, 0.487, 0.9594], ["O", 0.8188, 0.3139, 0.2525], ["Sc", 0.5205, 0.2358, 0.7815], ["Sc", 0.0729, 0.5434, 0.8511], ["O", 0.2167, 0.8891, 0.3419], ["Sc", 0.3087, 0.6475, 0.5479], ["O", 0.6634, 0.6042, 0.7369], ["Sc", 0.6571, 0.2376, 0.0821], ["Ta", 0.4352, 0.3428, 0.2588], ["Sc", 0.6311, 0.6593, 0.1753], ["Sc", 0.8537, 0.0611, 0.4986], ["O", 0.2579, 0.8171, 0.5921], ["Sc", 0.2327, 0.1701, 0.833], ["O", 0.6982, 0.779, 0.3291], ["O", 0.7611, 0.3816, 0.0132], ["Ta", 0.8704, 0.7516, 0.6804], ["O", 0.5628, 0.0747, 0.1253], ["O", 0.4351, 0.6334, 0.9521], ["Sc", 0.1089, 0.8505, 0.4909], ["O", 0.3497, 0.177, 0.2494], ["Sc", 0.3648, 0.8082, 0.0221], ["O", 0.6035, 0.9121, 0.9048], ["O", 0.7974, 0.7808, 0.83], ["Sc", 0.8787, 0.2808, 0.8932], ["Sc", 0.3543, 0.5512, 0.0984], ["O", 0.0393, 0.8228, 0.6882], ["O", 0.1866, 0.6103, 0.4163], ["O", 0.6497, 0.1808, 0.9052], ["Sc", 0.2013, 0.0666, 0.2764], ["Sc", 0.927, 0.169, 0.2018], ["O", 0.5036, 0.5133, 0.2056], ["Sc", 0.8884, 0.4564, 0.1351], ["O", 0.5384, 0.4191, 0.8242], ["O", 0.7687, 0.7222, 0.5467], ["Sc", 0.6287, 0.9451, 0.2264], ["O", 0.5211, 0.3069, 0.5914], ["O", 0.8336, 0.0167, 0.3164], ["O", 0.2206, 0.6164, 0.7459], ["O", 0.7054, 0.1579, 0.486], ["Sc", 0.3829, 0.817, 0.3094], ["Sc", 0.3628, 0.5015, 0.8203], ["O", 0.5201, 0.9544, 0.3896], ["O", 0.9791, 0.752, 0.3873], ["O", 0.9455, 0.9144, 0.944], ["O", 0.4742, 0.3023, 0.0855], ["O", 0.931, 0.229, 0.5401], ["Sc", 0.9458, 0.4057, 0.6367], ["O", 0.2876, 0.1684, 0.5109], ["O", 0.1004, 0.2274, 0.3337], ["O", 0.0541, 0.0249, 0.4665], ["Sc", 0.3939, 0.1282, 0.0653], ["Sc", 0.8581, 0.7366, 0.0066], ["O", 0.2259, 0.2066, 0.0086], ["O", 0.6727, 0.4934, 0.4601], ["O", 0.4484, 0.7117, 0.4401], ["O", 0.5045, 0.8096, 0.1649], ["O", 0.7611, 0.8619, 0.1107], ["Sc", 0.9908, 0.001, 0.7645], ["O", 0.2806, 0.9633, 0.0996], ["Sc", 0.8717, 0.8473, 0.2643], ["Sc", 0.5907, 0.4786, 0.6233], ["O", 0.5745, 0.2784, 0.3329], ["Sc", 0.3399, 0.343, 0.5789], ["O", 0.3461, 0.4002, 0.4036], ["Sc", 0.1567, 0.4271, 0.3616], ["O", 0.2694, 0.4134, 0.1943], ["O", 0.8053, 0.602, 0.2173], ["O", 0.108, 0.1323, 0.6907], ["Sc", 0.1104, 0.679, 0.256], ["O", 0.9424, 0.5725, 0.979], ["O", 0.5586, 0.8212, 0.6724], ["Sc", 0.6999, 0.4879, 0.8757], ["O", 0.3761, 0.8378, 0.8427], ["O", 0.7946, 0.381, 0.7486], ["O", 0.1531, 0.9884, 0.8698], ["O", 0.5246, 0.0892, 0.655], ["Ta", 0.1123, 0.1874, 0.5224], ["O", 0.0594, 0.0355, 0.1601], ["O", 0.3241, 0.3175, 0.7639], ["Sc", 0.7535, 0.0142, 0.9446], ["O", 0.0079, 0.7915, 0.1382], ["O", 0.9515, 0.5957, 0.7012], ["Sc", 0.595, 0.8068, 0.4971], ["O", 0.4093, 0.5198, 0.6335], ["O", 0.0317, 0.3705, 0.8138], ["O", 0.1785, 0.7714, 0.9668], ["Sc", 0.2132, 0.7997, 0.774], ["O", 0.9823, 0.2987, 0.0679], ["O", 0.8062, 0.1238, 0.0793], ["Sc", 0.8164, 0.606, 0.4081], ["O", 0.139, 0.3651, 0.5495]]}, "structure_after_r2scan": {"lattice_angstrom": [[10.786, -0.645, -0.019], [-0.645, 10.802, -0.18], [-0.019, -0.18, 10.958]], "sites_fractional": [["O", 0.4229, 0.1253, 0.871], ["O", 0.864, 0.4555, 0.4793], ["Sc", 0.5954, 0.7258, 0.8491], ["O", 0.874, 0.0992, 0.8168], ["Sc", 0.7239, 0.3291, 0.4006], ["Sc", 0.1519, 0.353, 0.0581], ["O", 0.0625, 0.4943, 0.2152], ["O", 0.6927, 0.6467, 0.9921], ["Sc", 0.4999, 0.9643, 0.7811], ["O", 0.2841, 0.7139, 0.1793], ["O", 0.8046, 0.9011, 0.5923], ["Ta", 0.1074, 0.9142, 0.0342], ["Sc", 0.5209, 0.1285, 0.4804], ["O", 0.2219, 0.496, 0.9592], ["O", 0.8047, 0.2996, 0.2401], ["Sc", 0.5673, 0.2475, 0.7709], ["Sc", 0.0701, 0.5581, 0.8565], ["O", 0.23, 0.8975, 0.354], ["Sc", 0.3096, 0.6509, 0.5607], ["O", 0.6979, 0.6088, 0.7483], ["Sc", 0.6575, 0.2168, 0.086], ["Ta", 0.4457, 0.365, 0.2558], ["Sc", 0.6528, 0.6728, 0.1768], ["Sc", 0.8396, 0.0611, 0.5056], ["O", 0.257, 0.8216, 0.5998], ["Sc", 0.2545, 0.1624, 0.8202], ["O", 0.7207, 0.7788, 0.3391], ["O", 0.7555, 0.3642, 0.0095], ["Ta", 0.8432, 0.7362, 0.6807], ["O", 0.525, 0.0422, 0.1184], ["O", 0.4421, 0.6471, 0.9397], ["Sc", 0.1108, 0.8575, 0.499], ["O", 0.3264, 0.1968, 0.2369], ["Sc", 0.4329, 0.8721, 0.0359], ["O", 0.595, 0.8976, 0.9279], ["O", 0.8129, 0.8152, 0.8332], ["Sc", 0.866, 0.2704, 0.8831], ["Sc", 0.3572, 0.5785, 0.0928], ["O", 0.0173, 0.8341, 0.6719], ["O", 0.1938, 0.6122, 0.4148], ["O", 0.6714, 0.1561, 0.9027], ["Sc", 0.1964, 0.0758, 0.3052], ["Sc", 0.927, 0.1636, 0.2087], ["O", 0.5068, 0.5297, 0.1914], ["Sc", 0.8878, 0.4466, 0.1313], ["O", 0.5349, 0.4203, 0.8408], ["O", 0.7321, 0.6749, 0.5479], ["Sc", 0.6553, 0.9565, 0.2257], ["O", 0.5404, 0.3215, 0.5866], ["O", 0.8303, 0.0235, 0.323], ["O", 0.2251, 0.6177, 0.7433], ["O", 0.7041, 0.164, 0.4833], ["Sc", 0.3924, 0.8187, 0.3237], ["Sc", 0.3609, 0.4994, 0.8156], ["O", 0.5412, 0.956, 0.3905], ["O", 0.9813, 0.747, 0.3885], ["O", 0.9512, 0.948, 0.9716], ["O", 0.4984, 0.2993, 0.0947], ["O", 0.9383, 0.2238, 0.5687], ["Sc", 0.9188, 0.4046, 0.6442], ["O", 0.2845, 0.168, 0.4928], ["O", 0.0833, 0.2322, 0.3387], ["O", 0.046, 0.0239, 0.459], ["Sc", 0.3789, 0.1431, 0.0654], ["Sc", 0.8771, 0.733, 0.0032], ["O", 0.2244, 0.2108, 0.9905], ["O", 0.641, 0.4907, 0.4099], ["O", 0.454, 0.7213, 0.4532], ["O", 0.5219, 0.8028, 0.1798], ["O", 0.7775, 0.8409, 0.1239], ["Sc", 0.9958, 0.9868, 0.783], ["O", 0.2768, 0.9635, 0.0912], ["Sc", 0.9002, 0.8637, 0.2695], ["Sc", 0.6055, 0.5096, 0.5943], ["O", 0.5485, 0.2562, 0.3321], ["Sc", 0.3567, 0.3461, 0.5696], ["O", 0.3599, 0.4178, 0.4001], ["Sc", 0.1739, 0.4247, 0.3534], ["O", 0.282, 0.4179, 0.1841], ["O", 0.8113, 0.5894, 0.2114], ["O", 0.1155, 0.117, 0.6879], ["Sc", 0.1143, 0.6762, 0.2624], ["O", 0.919, 0.556, 0.9725], ["O", 0.5618, 0.8149, 0.6882], ["Sc", 0.7081, 0.4874, 0.8898], ["O", 0.3624, 0.8611, 0.8618], ["O", 0.763, 0.3559, 0.7503], ["O", 0.162, 0.9804, 0.8691], ["O", 0.5213, 0.0883, 0.6536], ["Ta", 0.1069, 0.1936, 0.533], ["O", 0.0533, 0.021, 0.1811], ["O", 0.3099, 0.3237, 0.7451], ["Sc", 0.7665, 0.9979, 0.9445], ["O", 0.0199, 0.7834, 0.1427], ["O", 0.9412, 0.6003, 0.7041], ["Sc", 0.6189, 0.8186, 0.5074], ["O", 0.4265, 0.5321, 0.636], ["O", 0.0109, 0.3803, 0.8043], ["O", 0.091, 0.7552, 0.9274], ["Sc", 0.2061, 0.8049, 0.7761], ["O", 0.9728, 0.2805, 0.0598], ["O", 0.7738, 0.0838, 0.1089], ["Sc", 0.81, 0.6078, 0.395], ["O", 0.1581, 0.3709, 0.5398]]}, "run_times": ["r²SCAN and HSE06 on the channel's crystal in our DFT code (8 atoms): 279 s on 16 vCPUs (AMD EPYC).", "melt and quench of the insulator on the channel with PET-MAD, 10 runs (246 atoms): 811 to 1,333 s each on 16 vCPUs (AMD EPYC, Intel Xeon).", "r²SCAN relaxation of the stack in our DFT code, 10 runs (246 atoms): 301 to 502 s each on 16 vCPUs (AMD EPYC).", "melt, quench and vibrations of the glass with PET-MAD, on its energy's gradient, 6 runs (104 atoms): 2,960 to 3,583 s each on 4 vCPUs (AMD EPYC).", "r²SCAN relaxation of the glass in our DFT code, 6 runs (104 atoms): 109 to 654 s each on 16 vCPUs (AMD EPYC, Intel Xeon).", "levels of the glass in our DFT code, once with HSE06 and twice with dielectric-dependent PBE0, 6 runs (104 atoms): 210 to 414 s each on 16 vCPUs (AMD EPYC)."]}